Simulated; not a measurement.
{"film": "amorphous Sn–Zn oxide (Sn:Zn = 1:2)", "defect": "a proton", "series": "Protons in whole cells of amorphous oxides, from film to film", "method": "Plane-wave PAW DFT in our DFT code, at the one k-point (¼, ¼, ¼) and at the film's own fixed lattice. r²SCAN found the structures, with the middle of a smooth cutoff at 330 eV in the searches and then at 540 eV. HSE06, DD-PBE0 and HISS are single points at those structures, at 510 eV. DD-PBE0 has 1/ε∞ = 0.269 of exact exchange, by the film's calculated ε∞, and HISS is a double range-separated hybrid. An even number of electrons was relaxed without spin, and then tested for a lower magnetic state in r²SCAN, but not in the hybrids. \"HSE06, relaxed\" has each structure converged again in HSE06. The search alone was at the k-point (½, ½, ½). A site is named by the metals about its O in the perfect film. The proton was relaxed from three starts on every O, and from more on the lower ones, with no anneal of the film. The hydride was relaxed in holes throughout the cell, and again about the lowest. A minimum or a hop wasn't kept if its atoms that move over 0.5 Å are 20 or more, and form a chain across the cell, and so join their own images. A glass can relax for good when it's disturbed. So at low or limiting minima the defect was undone and the film relaxed, and any gain of over 0.05 eV was added back there, and at each minimum that is nearer to that film than to the first. That test can miss a gain, so a low site may still owe some of its depth to one. It can also find a gain that a form hadn't taken, which puts that form too high. At −1, H was also searched throughout the cell as a hydroxyl beside two electrons that metals trap, mostly by drawing two metals together as the O between them made way, or by making room for a lone pair on any Sn, Sb or Ge. That search was at (¼, ¼, ¼), and passed over any form whose undoing left the glass itself lower. Each such form has its own correction for images. It had no hops, so how fast it arises is unknown. Hops between those minima were then tried in rounds, the likeliest to carry the flow first, by nudged elastic bands or from guessed saddles, and each saddle was converged and relaxed down both sides. It gets the lesser of their gains, and lies no lower than either. A converged elastic band also joins its own ends, at its top, and a low one that failed to was run longer, with twice the images. A band can step over a narrow saddle or a gain, or pass through a minimum or a hop that spans the cell, and so may join its ends too low. The search paired only minima whose O lie within 3.5 Å in the perfect film, and tried at most two hops between two O. But the film can shift two O together, so a last stage also allowed pairs whose O lie further apart, and any hop that was guessed to be low. It tried those that were likely to lower the way across, in up to six rounds. The long-range barrier is the top of the lowest way that was found from a site to its own periodic image, over the cell's lowest site, without the zero-point energy. The diffusivity D is that of one defect in equilibrium on the whole periodic network, as the mean of three axes. The search aims at the lowest way in any direction, so D is often that of one channel, which repeats from cell to cell. Rates are from harmonic transition-state theory with quantum modes and no thermal expansion, times Skodje and Truhlar's tunnelling factor for a parabolic barrier. A prefactor is one saddle's rate divided by exp(−barrier/kT), so it includes the zero-point energy, which the barrier leaves out. Every method's rate has r²SCAN's prefactor, in which any other mode within 15 cm⁻¹ of zero counts as 15. The modes are the whole cell's, at the search's settings. A site's share of the time includes its vibrations' free energy, and a rate from the lowest site counts only for that site's share. Only the sites and saddles that matter most were converged at 540 eV, and have their own hybrids and modes. The rest keep the search's energies, moved as those moved on average, though a hybrid can reorder them by a few tenths of an eV. A step's free energy is never taken as lower than that of either end. Where unconverged minima more than halved D in that way, the weightiest were converged too. A missed hop would make D too low, and a missed deeper site too high. A real film also has rarer and deeper sites than one cell, and other defects that trap, so fewer defects should move more slowly there. A formation energy has the Fermi level at the same method's conduction edge, with the atoms at rest, counts O from ½O₂ and H from ½H₂, and has Kumagai and Oba's correction for a charge's images, as the mean over the cell's converged structures at that charge. The level is the Fermi level at which the lowest forms that were found at the two charges tie, wherever they lie in the cell. It's counted from that edge, so one in the gap is negative. D at the edge is for the Fermi level at the conduction edge, if the proton freely becomes the cell's lowest hydride or, where that was searched, its lowest hydroxyl beside two trapped electrons, which are assumed not to move. It counts H's own three modes in each. A hydride can in fact hop, which may raise it by several decades where the (+1/−1) level is in the gap, while a lower form at −1 would lower it. A metal counts as bonded to O and to H within 2.6 and 2.35 Å for Sn and 2.5 and 2.25 Å for Zn. A bond to O is broken or made if it passes that by 0.15 Å on both sides.", "film's_making": "The film is modelled by 6 cubic and periodic cells of 154 atoms, with no surface and no hydrogen of their own. They're fully oxidised (Sn at +4, Zn at +2), so no cation dopes them, and they have no carriers. A learned potential cooled each from a melt, at 30 K/ps from 1,900 to 700 K, at no pressure. Its cations began mixed at random, and cells so small can't show whether they would separate. 1 more of this film's cells was dropped for beginning to crystallise. r²SCAN relaxed the cells to zero pressure, though a cube keeps a shear stress, mostly of 1 to 2 GPa, and aged them: it put a vacancy (neutral, and +2) or a proton at each O, or a hydride beside each metal atom, relaxed, undid that and relaxed again, and kept forms that were over 0.04 eV lower with no O–O or metal–metal bond. A wider search can still find lower ones. A sputtered or ALD film isn't made so, and its structure may differ.", "known_errors": "The following tests are of the same methods in amorphous In–Ga–Zn oxides, and not in this film. In six cells of different compositions, r²SCAN's search went on with more starts at every O and about 70% more hops, but within its limits on which minima it pairs. That moved the barrier by at most 0.04 eV (3%), and D at 300 °C by at most 0.4 of a decade. An anneal by a learned potential, of 32 ps at up to 900 K, then led to a deeper site in two, by 0.12 and 0.18 eV (9 and 15% of the barrier, and about a decade in D), or in all six, by up to 0.5, if changes that span the cell count. In 14 cells the lowest site and the two weightiest saddles were converged again in a cell eight times as large, in r²SCAN at the lower cutoff and with no new search. The heights of 27 saddles moved by 0.12 eV (root mean square; 9% of the mean barrier), and by up to 0.3, while 1 didn't converge. None of those cells was of lowered density. Some of a site's depth in a hybrid may be a gain of the film's that r²SCAN lacks. The remaining tests were of single hops in such films. At the full cutoff and with opposite finite differences, 12 hops' r²SCAN prefactors moved by 0.08 of a decade (root mean square; 20%), but the harmonic approximation itself wasn't tested. At the same structures, 31 r²SCAN barriers differed in VASP by 0.05 eV (root mean square; 6%). Against the RPA at the same structures, 36 barriers of defects with H were on average 12% lower in r²SCAN, and 7 to 8% in HSE06 and DD-PBE0, while HISS's scattered by 12%. For 24 of bare vacancies, the root mean square difference was 5% in HSE06 and DD-PBE0, 10% in r²SCAN and 14% in HISS.", "lab_check": "Nothing that this method gives for defects in this film has been checked against measurements. Against six measured amorphous oxides with Sn or Mg, HSE06's gaps were on average 31% too narrow, and HISS's and DD-PBE0's 12 and 15% off (root mean squares). What follows is of the same method in oxides of In, Ga and Zn alone. For H⁺ in crystalline In₂O₃, HSE06's diffusivity at 450 °C was 6 times the measured one, within our bar of 30 times, but its activation energy was 44% (0.21 eV) too high, which misses our bar of 25%. In amorphous InGaZnO₄, HSE06's diffusivity (a geometric mean of eight cells) was off from four measured ones by a factor of 12 (from the logarithms' root mean square), within the bar of 30, being about 12 times too low at 100 °C and 19 times too high at 400. Its activation energy was 54% (0.44 eV) over the slope through those four, which misses the bar of 25%, and the other methods' were 46 to 68% over. The search was widened after the first comparison, in which HSE06 had a factor of 14 and 61%. The four are from one study, by way of a later paper's figure, of films rich in H whose ratio we took to be 1:1:1, and don't lie on one line: deuterium's slope up to 200 °C is 0.89 eV, and H's from 300 °C is 1.29. In crystalline ZnO, where we set no bar as measured slopes disagree, HSE06's diffusivity at 300 °C was about 85 times two measured ones, which traps may lower. Models of films' anneals and transistors' drift that were built on like calculations have missed their tests against measurements.", "cell": {"name": "cell 2", "atoms": "Sn22 Zn44 O88", "side_Å": 12.39, "film's_density_g/cm³": 5.98, "defects_per_cm³": "5e+20"}, "search": "399 relaxations and 362 tried hops (2 of them in the last stage) gave 377 minima and 281 saddles that were kept. Of those, 7 sites and 18 tops were converged at 540 eV and kept, which in r²SCAN at 300 °C have 97% of the defect's time and 79% of the resistance. The main ones are given.", "lowest_sites": [{"site": "O 99 (SnZn3)", "hydrogen": [{"nearest_O_Å": 0.997, "next_O_Å": 1.65, "between_those_O_Å": 2.64, "nearest_O's_metals": "Zn at 1.96 Å (4 O), Zn at 2.03 Å (4 O)", "Bader_charge_e": 0.62}], "film's_change": {"furthest_move": "O by 0.99 Å", "move_over_0.5_Å": "7 O and 8 Zn", "bonds_broken": "7 Zn–O", "bonds_made": "8 Zn–O"}, "over_the_lowest_eV": {"r²SCAN": 0.0, "HSE06": 0.0, "DD-PBE0": 0.0, "HISS": 0.01, "HSE06, relaxed": 0.0}, "share_of_the_defect's_time_in_r²SCAN": {"100 °C": "11%", "400 °C": "6%"}, "notes": ["Here or in a minimum beside it the film itself has relaxed for good, for which 0.07 eV, from the search, was added to every method's energy."]}, {"site": "O 99 (SnZn3)", "hydrogen": [{"nearest_O_Å": 1.002, "next_O_Å": 1.65, "between_those_O_Å": 2.64, "nearest_O's_metals": "Zn at 1.99 Å (4 O), Zn at 2.07 Å (4 O), Sn at 2.43 Å (6 O)", "Bader_charge_e": 0.62}], "film's_change": {"furthest_move": "O by 0.99 Å", "move_over_0.5_Å": "4 O and 6 Zn", "bonds_broken": "5 Zn–O", "bonds_made": "6 Zn–O"}, "over_the_lowest_eV": {"r²SCAN": 0.02, "HSE06": 0.03, "DD-PBE0": 0.03, "HISS": 0.07, "HSE06, relaxed": 0.04}, "share_of_the_defect's_time_in_r²SCAN": {"100 °C": "9%", "400 °C": "6%"}, "notes": ["Here or in a minimum beside it the film itself has relaxed for good, for which 0.07 eV, from the search, was added to every method's energy."]}, {"site": "O 114 (Sn2Zn2)", "hydrogen": [{"nearest_O_Å": 0.997, "next_O_Å": 1.62, "between_those_O_Å": 2.59, "nearest_O's_metals": "Sn at 2.17 Å (6 O), Sn at 2.19 Å (6 O), Zn at 2.32 Å (5 O)", "Bader_charge_e": 0.63}], "film's_change": {"furthest_move": "Zn by 1.25 Å", "move_over_0.5_Å": "5 Zn and 3 O", "bonds_broken": "5 Zn–O", "bonds_made": "7 Zn–O"}, "over_the_lowest_eV": {"r²SCAN": 0.06, "HSE06": 0.22, "DD-PBE0": 0.25, "HISS": 0.52, "HSE06, relaxed": 0.2}, "share_of_the_defect's_time_in_r²SCAN": {"100 °C": "65%", "400 °C": "54%"}}, {"site": "O 99 (SnZn3)", "hydrogen": [{"nearest_O_Å": 0.99, "next_O_Å": 1.67, "between_those_O_Å": 2.65, "nearest_O's_metals": "Zn at 1.93 Å (4 O), Zn at 1.97 Å (4 O)", "Bader_charge_e": 0.61}], "film's_change": {"furthest_move": "O by 1.00 Å", "move_over_0.5_Å": "7 O and 9 Zn", "bonds_broken": "1 Sn–O and 8 Zn–O", "bonds_made": "10 Zn–O"}, "over_the_lowest_eV": {"r²SCAN": 0.06, "HSE06": 0.03, "DD-PBE0": 0.02, "HISS": 0.0, "HSE06, relaxed": 0.03}, "share_of_the_defect's_time_in_r²SCAN": {"100 °C": "2%", "400 °C": "3%"}, "notes": ["Here or in a minimum beside it the film itself has relaxed for good, for which 0.07 eV, from the search, was added to every method's energy."]}], "lowest_way_across_in_r²SCAN": {"steps": 12, "sites": "O 76 (SnZn2), O 79 (Sn2), O 116 (SnZn2), O 102 (SnZn3), O 121 (SnZn3), O 76 (SnZn2)"}, "limiting_steps": [{"step": "the proton turns on its O", "top": "a saddle", "sites": ["SnZn2"], "H_moves_Å": 2.47, "film's_change": {"furthest_move": "O by 0.49 Å", "bonds_broken": "1 Sn–O and 1 Zn–O"}, "hydrogen": [{"nearest_O_Å": 0.965, "next_O_Å": 2.46, "between_those_O_Å": 2.8, "nearest_O's_metals": "Sn at 2.09 Å (6 O), Zn at 2.11 Å (4 O)", "Bader_charge_e": 0.52}], "atoms_within_3.5_Å_of_the_moving_H_xyz": "H 0.00 0.00 0.00; O -0.81 0.27 0.45; Zn 1.97 -0.75 0.05; Zn -1.83 0.18 -1.40; O 1.15 -1.16 1.84; Sn -0.42 0.05 2.48; O 0.39 -2.12 -1.59; O -0.48 0.26 -2.78; O 0.65 2.70 -0.65; O 0.78 1.82 2.27; O 2.51 -0.48 -1.83; O -2.59 -1.53 -0.97; O -2.69 1.80 -0.51; Zn 1.99 2.46 0.85; Sn -1.20 3.07 -0.22; Zn -2.45 -1.93 1.09; O -0.97 -3.14 0.56; O 3.28 0.72 0.48; Sn 1.05 -1.09 -3.14", "imaginary_wavenumber_cm⁻¹": 456, "over_the_lowest_site_eV": {"r²SCAN": 1.15, "HSE06": 1.36, "DD-PBE0": 1.4, "HISS": 1.7, "HSE06, relaxed": 1.36}, "prefactor_from_r²SCAN's_lowest_site_THz": {"100 °C": 26000.0, "200 °C": 20000.0, "300 °C": 18000.0, "400 °C": 17000.0}, "share_of_the_network's_resistance_in_r²SCAN": {"100 °C": "57%", "400 °C": "17%"}}, {"step": "the proton moves to another O", "top": "a saddle", "sites": ["SnZn3", "SnZn2"], "H_moves_Å": 2.04, "film's_change": {"furthest_move": "Zn by 1.37 Å", "move_over_0.5_Å": "3 Zn and 2 O", "bonds_broken": "2 Zn–O", "bonds_made": "4 Zn–O"}, "hydrogen": [{"nearest_O_Å": 1.164, "next_O_Å": 1.33, "between_those_O_Å": 2.46, "nearest_O's_metals": "Sn at 2.11 Å (6 O), Sn at 2.13 Å (5 O), Zn at 2.19 Å (6 O)", "Bader_charge_e": 0.62}], "atoms_within_3.5_Å_of_the_moving_H_xyz": "H 0.00 0.00 0.00; O -0.63 0.23 0.95; O 0.58 0.16 -1.19; Zn -0.60 2.04 -0.28; Zn -0.96 -2.57 -0.50; Zn -0.41 -0.55 -2.74; Sn 0.26 0.08 2.85; Sn -2.75 -0.06 0.94; O 1.99 -0.74 2.05; Sn 2.63 0.07 -1.40; O -2.59 -1.58 -0.27; O -2.63 1.52 -0.29; O 0.05 -3.04 1.06; O 1.10 3.03 -0.48; O 1.27 1.75 2.46; O 2.68 -1.84 -0.70; O -0.24 -2.45 -2.31; O 3.23 1.25 -0.02", "imaginary_wavenumber_cm⁻¹": 866, "over_the_lowest_site_eV": {"r²SCAN": 1.17, "HSE06": 1.43, "DD-PBE0": 1.49, "HISS": 1.92, "HSE06, relaxed": 1.41}, "prefactor_from_r²SCAN's_lowest_site_THz": {"100 °C": 280000.0, "200 °C": 81000.0, "300 °C": 40000.0, "400 °C": 25000.0}, "share_of_the_network's_resistance_in_r²SCAN": {"100 °C": "13%", "400 °C": "15%"}, "sets_the_barrier_in": ["r²SCAN"]}, {"step": "the proton moves to another O", "top": "a saddle", "sites": ["SnZn2", "Sn2"], "H_moves_Å": 1.42, "film's_change": {"furthest_move": "Zn by 0.49 Å", "bonds_broken": "1 Zn–O", "bonds_made": "1 Sn–O and 1 Zn–O"}, "hydrogen": [{"nearest_O_Å": 1.235, "next_O_Å": 1.25, "between_those_O_Å": 2.47, "nearest_O's_metals": "Zn at 2.02 Å (4 O), Zn at 2.02 Å (5 O), Sn at 2.15 Å (6 O)", "Bader_charge_e": 0.6}], "atoms_within_3.5_Å_of_the_moving_H_xyz": "H 0.00 0.00 0.00; O -0.17 0.97 0.74; O 0.27 -0.81 -0.92; Zn 1.84 0.81 0.64; Zn -1.56 1.44 -0.64; O -0.99 -2.00 1.11; Sn -1.47 -1.92 -0.88; O -2.57 -0.24 -0.33; O -0.48 1.43 -2.26; Sn 1.06 0.14 -2.57; O 1.21 -0.22 2.55; O 2.50 0.77 -1.28; Sn -0.34 1.11 2.88; Zn -2.53 -0.85 1.70; Zn 2.02 -2.01 1.43", "imaginary_wavenumber_cm⁻¹": 1101, "over_the_lowest_site_eV": {"r²SCAN": 1.07, "HSE06": 1.32, "DD-PBE0": 1.38, "HISS": 1.84, "HSE06, relaxed": 1.31}, "prefactor_from_r²SCAN's_lowest_site_THz": {"100 °C": 1600000.0, "200 °C": 460000.0, "300 °C": 220000.0, "400 °C": 140000.0}, "share_of_the_network's_resistance_in_r²SCAN": {"100 °C": "1%", "400 °C": "12%"}, "sets_the_barrier_in": ["DD-PBE0"]}, {"step": "the proton moves to another O, with its O–H bond whole at the top", "top": "a saddle", "sites": ["Sn2Zn2", "Zn3"], "H_moves_Å": 1.55, "film's_change": {"furthest_move": "Zn by 1.32 Å", "move_over_0.5_Å": "2 Zn and 1 O", "bonds_broken": "1 Zn–O", "bonds_made": "4 Zn–O"}, "hydrogen": [{"nearest_O_Å": 1.023, "next_O_Å": 1.58, "between_those_O_Å": 2.59, "nearest_O's_metals": "Sn at 2.10 Å (6 O), Sn at 2.14 Å (6 O)", "Bader_charge_e": 0.63}], "atoms_within_3.5_Å_of_the_moving_H_xyz": "H 0.00 0.00 0.00; O 0.00 -0.96 -0.35; O 0.04 1.37 0.77; Zn 0.52 1.88 -1.15; Zn 0.77 0.26 2.14; Sn -1.13 -2.13 1.04; O 0.52 0.61 -2.56; O 0.35 -1.58 2.27; O -2.44 0.72 -1.28; Sn 1.64 -2.18 -0.86; Zn -2.04 -1.01 -1.86; O -2.65 -0.84 1.44; Zn -1.21 2.85 1.03; O -2.03 -2.71 -0.80", "imaginary_wavenumber_cm⁻¹": 78, "over_the_lowest_site_eV": {"r²SCAN": 1.27, "HSE06": 1.34, "DD-PBE0": 1.36, "HISS": 1.5, "HSE06, relaxed": 1.34}, "prefactor_from_r²SCAN's_lowest_site_THz": {"100 °C": 73.0, "200 °C": 60.0, "300 °C": 53.0, "400 °C": 49.0}, "share_of_the_network's_resistance_in_r²SCAN": {"100 °C": "0%", "400 °C": "0%"}, "sets_the_barrier_in": ["HSE06", "HSE06, relaxed"]}, {"step": "the proton moves to another O", "top": "a saddle", "sites": ["Sn2Zn", "Sn2Zn2"], "H_moves_Å": 1.31, "film's_change": {"furthest_move": "Zn by 0.54 Å", "move_over_0.5_Å": "1 Zn", "bonds_broken": "1 Sn–O and 2 Zn–O", "bonds_made": "1 Zn–O"}, "hydrogen": [{"nearest_O_Å": 1.2, "next_O_Å": 1.27, "between_those_O_Å": 2.37, "nearest_O's_metals": "Sn at 2.02 Å (6 O), Sn at 2.10 Å (6 O)", "Bader_charge_e": 0.62}], "atoms_within_3.5_Å_of_the_moving_H_xyz": "H 0.00 0.00 0.00; O -1.15 -0.31 -0.13; O 0.92 0.37 0.79; Sn -1.28 0.91 1.57; O 1.55 -1.40 -1.33; Sn 2.25 -1.28 0.63; O -1.20 2.46 0.32; Zn -0.24 -2.79 -0.54; Zn 2.12 1.89 0.87; O -0.88 -0.75 2.75; O 0.67 -2.67 1.17; Sn -2.42 -0.74 -1.64; Zn 1.94 0.04 -2.48; O 1.01 1.70 -2.67; O -1.33 -2.45 -2.07", "imaginary_wavenumber_cm⁻¹": 1089, "over_the_lowest_site_eV": {"r²SCAN": 1.19, "HSE06": 1.37, "DD-PBE0": 1.41, "HISS": 1.79}, "prefactor_from_r²SCAN's_lowest_site_THz": {"100 °C": 620000.0, "200 °C": 170000.0, "300 °C": 85000.0, "400 °C": 54000.0}, "share_of_the_network's_resistance_in_r²SCAN": {"100 °C": "0%", "400 °C": "0%"}, "sets_the_barrier_in": ["HISS"], "notes": ["Converging it again in HSE06 moved an atom by 0.6 Å, to another structure, so that has no value."]}], "long-range_barrier_eV": {"r²SCAN": 1.17, "HSE06": 1.34, "DD-PBE0": 1.38, "HISS": 1.79, "HSE06, relaxed": 1.34}, "its_range_across_methods": {"eV": 0.62, "percent_of_their_mean": 44}, "that_barrier_plus_the_lowest_site's_formation_energy_eV": {"r²SCAN": -0.13, "HSE06": 0.08, "DD-PBE0": 0.45, "HISS": 0.56, "HSE06, relaxed": 0.14}, "level_(+1/−1)_between_the_lowest_forms,_with_H⁻_alone_at_−1,_from_the_conduction_edge_eV": {"r²SCAN": 0.83, "HSE06": 0.72, "DD-PBE0": 0.35, "HISS": 0.46, "HSE06, relaxed": 0.67}, "that_level_with_the_lower_of_H⁻_and_a_hydroxyl_beside_two_trapped_electrons_eV": {"r²SCAN": 0.46, "HSE06": 0.32, "DD-PBE0": -0.04, "HISS": 0.14, "HSE06, relaxed": 0.28}, "methods_agree_on_that_one's_sign": false, "diffusivity": {"100 °C": {"log10_of_D_in_cm²/s": {"r²SCAN": -14.4, "HSE06": -16.1, "DD-PBE0": -16.7, "HISS": -21.3, "HSE06, relaxed": -16.0}, "range_in_decades": 7.0, "log10_of_D_at_the_edge": {"r²SCAN": -14.4, "HSE06": -16.1, "DD-PBE0": -17.3, "HISS": -21.3, "HSE06, relaxed": -16.0}, "proton's_over_deuteron's_in_r²SCAN": 2.0}, "200 °C": {"log10_of_D_in_cm²/s": {"r²SCAN": -11.4, "HSE06": -12.7, "DD-PBE0": -13.1, "HISS": -16.8, "HSE06, relaxed": -12.6}, "range_in_decades": 5.4, "log10_of_D_at_the_edge": {"r²SCAN": -11.4, "HSE06": -12.7, "DD-PBE0": -13.6, "HISS": -16.8, "HSE06, relaxed": -12.6}, "proton's_over_deuteron's_in_r²SCAN": 1.9}, "300 °C": {"log10_of_D_in_cm²/s": {"r²SCAN": -9.5, "HSE06": -10.5, "DD-PBE0": -10.8, "HISS": -13.8, "HSE06, relaxed": -10.4}, "range_in_decades": 4.3, "log10_of_D_at_the_edge": {"r²SCAN": -9.5, "HSE06": -10.5, "HISS": -13.8, "HSE06, relaxed": -10.4}, "proton's_over_deuteron's_in_r²SCAN": 1.7}, "400 °C": {"log10_of_D_in_cm²/s": {"r²SCAN": -8.3, "HSE06": -9.0, "DD-PBE0": -9.3, "HISS": -11.7, "HSE06, relaxed": -8.9}, "range_in_decades": 3.4, "log10_of_D_at_the_edge": {"r²SCAN": -8.3, "HSE06": -9.0, "DD-PBE0": -9.5, "HISS": -11.7, "HSE06, relaxed": -8.9}, "proton's_over_deuteron's_in_r²SCAN": 1.5}}, "Arrhenius_fit_of_D": {"activation_energy_eV": {"r²SCAN": 1.01, "HSE06": 1.19, "DD-PBE0": 1.24, "HISS": 1.6, "HSE06, relaxed": 1.17}, "log10_of_D0_in_cm²/s": {"r²SCAN": -0.7, "HSE06": -0.1, "DD-PBE0": 0.0, "HISS": 0.2, "HSE06, relaxed": -0.2}}, "notes": ["The defect was undone at 41 minima of charge +1, and gains of up to 0.07 eV were added back at 9 of all 377.", "At 1 of these sites and saddles the modes failed, or didn't suit a minimum or a saddle, so the others' stand in.", "At 2 of the converged sites and tops the run in relaxed HSE06 failed or moved away, so the HSE06 single point stands in, plus the others' mean change on relaxing."], "run_times": ["rough r²SCAN relaxations of a search, in our DFT code, 47 runs (154 atoms): 36 to 360 s each on 4 vCPUs (AMD EPYC, AMD EPYC 9755, Intel Xeon).", "rough r²SCAN searches for saddles, from guesses or nudged elastic bands, with their descents, in our DFT code, 360 runs (155 atoms): 92 to 3,502 s each on 4 vCPUs (AMD EPYC, AMD EPYC 9755, Intel Xeon).", "rough r²SCAN nudged elastic bands with twice the images, and their saddles and descents, in our DFT code, 6 runs (155 atoms): 371 to 1,568 s each on 8 vCPUs (AMD EPYC, Intel Xeon).", "r²SCAN relaxation and single point, in our DFT code, 7 runs (155 atoms): 171 to 692 s each on 8 vCPUs (AMD EPYC, Intel Xeon).", "single points in HSE06, DD-PBE0, HISS, with the search for lower states, in our DFT code, 25 runs (155 atoms): 35 to 103 s each on one H100.", "HSE06 relaxation and single point, in our DFT code, 7 runs (155 atoms): 20 to 34 s each on one H100.", "the whole cell's rough r²SCAN force constants, by finite differences, in our DFT code, 25 runs (155 atoms): 105 to 213 s each on one H100.", "r²SCAN saddle search and single point, in our DFT code, 18 runs (155 atoms): 182 to 1,187 s each on 8 vCPUs (AMD EPYC, AMD EPYC 9755, Intel Xeon).", "HSE06 saddle search and single point, in our DFT code, 17 runs (155 atoms): 25 to 76 s each on one H100.", "the molecule H₂ in each method, in our DFT code (2 atoms): 237 s on 8 vCPUs (Intel Xeon)."]}